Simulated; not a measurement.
{"formula": "BaSm2CuO5", "space_group": "Pnma", "property": "the electronic and static permittivities, Born charges and optical vibrations at Γ", "method": {"name": "the dielectric response, starting from the crystal as relaxed in r²SCAN+rVV10", "program": "our DFT code", "run_in": "r²SCAN+rVV10, with HSE06's ε∞", "by_quantity": ["birefringence: HSE06, on the structure from r²SCAN+rVV10, of the electrons alone, at long wavelengths; in size", "electronic permittivity: HSE06, on the structure from r²SCAN+rVV10", "refractive index: HSE06, on the structure from r²SCAN+rVV10, of the electrons alone, at long wavelengths"], "in_general": "Perturbation theory gives the electronic permittivity and, except in most magnets, the Born charges. Where it can't take the ground state's functional, another stands in. Harmonic vibrations give the ions' part. Against measurements, r²SCAN's electronic permittivity was typically 5% off (HSE06's 2%), at worst 31% high or 66% low, and the top frequency 3%. Across 120 crystals, r²SCAN's static permittivity was typically 4% off below 20, and 21% above. Our DFT code gives the electrons' response and force constants. A repeat uses VASP. Our own scripts take slopes where runs give only forces or Berry phases, impose symmetry and sum rules, find the modes, and apply Gonze and Lee's formulas.", "caveats": ["Our PAW files hold the 4f electrons of Sm in the core, as those of a trivalent ion, so its 4f moments and levels are left out unless a method treats that shell by name."]}, "values": {"electronic_permittivity": "4.33 (in HSE06, on the structure from r²SCAN+rVV10)", "static_permittivity": 17.9, "refractive_index": "2.081 (in HSE06, on the structure from r²SCAN+rVV10)", "birefringence": "0.065 (in HSE06, on the structure from r²SCAN+rVV10)", "lowest_optical_vibration_at_Γ_in_cm⁻¹": "61 (in r²SCAN+rVV10)", "highest_vibration_at_Γ_without_the_longitudinal_shift_in_cm⁻¹": "601 (in r²SCAN+rVV10)", "highest_vibration_at_Γ_with_the_longitudinal_shift_in_cm⁻¹": 609}, "structure": {"cell": {"a": 12.325, "b": 5.739, "c": 7.252}, "sites": [["Ba", "4c", 0.0936, 0.25, 0.0682], ["Sm", "4c", 0.2112, 0.25, 0.6135], ["Sm", "4c", 0.4253, 0.25, 0.8955], ["Cu", "4c", 0.3394, 0.25, 0.2839], ["O", "4c", 0.4015, 0.25, 0.5744], ["O", "8d", 0.0666, 0.5112, 0.6698], ["O", "8d", 0.2274, 0.0082, 0.3498]], "relaxed_in": "r²SCAN+rVV10", "starting_structure": "a measured one from the Crystallography Open Database"}, "notes_on_the_results": {"notes": ["Our DFT code calculated the vibrations at Γ and the Born charges in r²SCAN+rVV10, from the forces and the Berry phases with atoms moved, for the relaxed crystal, in its magnetic order. Perturbation theory here doesn't take that functional with spin, so the electronic permittivity is HSE06's, on the same structure. The field's k-mesh was a little too coarse. So the response is corrected by half of the change that PBEsol+U shows from that mesh to a converged one, since HSE06's electronic permittivity changed by about that share in our tests. Uncorrected, its mean is 4.31. In our tests HSE06's electronic permittivity was 5% below the measured one in MnO, and 7 to 25% below PBEsol+U's in four oxides.", "Electronic permittivity ε∞, with the ions held: 4.44 along a, 4.38 along b and 4.17 along c, with a mean of 4.33. Well below the gap and above the vibrations, the mean gives a refractive index of 2.081, and the birefringence is 0.065.", "Born charges in e, as means over directions, with their range over an element's sites: Ba +2.79, Sm +3.81 to +4.15, Cu +1.64, O −2.65 to −2.41.", "Static permittivity, with the ions free and the cell held: 16.6 along a, 18.7 along b and 18.4 along c, with a mean of 17.9. Of the 13.6 that the ions add to the mean, 1.54 comes from the vibration at 86 cm⁻¹ (kinetic energy 63% Ba and 22% O), 1.42 from that at 266 cm⁻¹ (59% O, 23% Sm and 17% Cu) and 1.38 from that at 204 cm⁻¹ (46% O, 29% Cu and 25% Sm). The polar vibrations' mean frequency, weighted by what each adds and taken over inverse squares, is 149 cm⁻¹.", "Optical vibrations at Γ, without the longitudinal shift, run from 61 to 601 cm⁻¹, and number 105. The lowest one's kinetic energy is 65% Ba and 28% Sm, and the highest one's 100% O. With the field that a long polar wave brings, the highest frequency in any direction is 609 cm⁻¹.", "For comparison, the crystal was relaxed again and calculated wholly in PBEsol, with a U of 7 eV on Cu, without dispersion forces. Its volume there is 0.4% smaller. That gives a mean electronic permittivity of 5.37 and a static one of 21.6, with the lowest vibration at 55 cm⁻¹."], "on_the_method": {"caveats": ["Our DFT code calculated the vibrations at Γ and the Born charges in r²SCAN+rVV10, from the forces and the Berry phases with atoms moved, for the relaxed crystal, in its magnetic order. Perturbation theory here doesn't take that functional with spin, so the electronic permittivity is HSE06's, on the same structure. The field's k-mesh was a little too coarse. So the response is corrected by half of the change that PBEsol+U shows from that mesh to a converged one, since HSE06's electronic permittivity changed by about that share in our tests. Uncorrected, its mean is 4.31. In our tests HSE06's electronic permittivity was 5% below the measured one in MnO, and 7 to 25% below PBEsol+U's in four oxides."]}}, "run_times": {"this_calculation": ["Our DFT code, r²SCAN+rVV10 finite-difference Γ-point phonons with their ground state (36 atoms, 36 k-points, spin-polarised): 2.5 h on 16 vCPUs (AMD EPYC).", "Our DFT code, r²SCAN+rVV10 single point with Berry-phase polarisation, 33 runs (36 atoms, 60 k-points, spin-polarised): 2.7 to 7.4 min each on 16 vCPUs, summing to 2.5 h.", "Our DFT code, HSE06 single point (36 atoms, 12 k-points, spin-polarised): 9.7 min on 16 vCPUs (AMD EPYC).", "Our DFT code, HSE06 DFPT permittivity and Born charges with their ground state (36 atoms, 12 k-points, spin-polarised): 37 min on 32 vCPUs (AMD EPYC).", "Our DFT code, PBEsol+U single point, 2 runs (36 atoms, 16 k-points, spin-polarised): 60 to 90 s each on 4 vCPUs (AMD EPYC).", "Our DFT code, PBEsol+U single point, 2 runs (36 atoms, 105 k-points, spin-polarised): 62 s to 2.5 min each on 16 vCPUs.", "Our DFT code, PBEsol+U search for the lowest filling of the orbitals (36 atoms, 6 k-points, spin-polarised, light settings): 38 s on 4 vCPUs (AMD EPYC).", "Our DFT code, PBEsol+U single point with band energies, 6 runs (36 atoms, 105 k-points, spin-polarised): from 2.0 min to 5.0 min (both of those: bands at 62 k-points) on 16 vCPUs, summing to 19 min.", "Our DFT code, PBEsol+U DFPT permittivity and Born charges with their ground state, 2 runs (36 atoms, spin-polarised): 9.8 min (36 k-points, 144-point k-mesh for the field's response in a reduced basis) and 10 min (12 k-points) on 16 vCPUs.", "Our DFT code, PBEsol+U relaxation (36 atoms, 16 k-points, spin-polarised, 8 steps): 3.0 min on 16 vCPUs (AMD EPYC).", "Our DFT code, PBEsol+U DFPT Γ-point phonons, permittivity and Born charges with their ground state (36 atoms, 36 k-points, 144-point k-mesh for the field's response in a reduced basis, spin-polarised): 99 min on 16 vCPUs (AMD EPYC).", "Together these used 142 vCPU-hours."]}}